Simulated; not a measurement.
{"formula": "CaIrO4", "space_group": "P2_1", "property": "magnetic moments under pressure", "method": {"name": "r²SCAN, from cells of slightly less and more volume with the shape and atoms relaxed, at 0 K", "program": "dft", "known_error": "In our tests of r²SCAN on three strongly magnetic metals, the net moment's fall with pressure was within 12% of the measured one in two of them, but three times too small in YFe₂, and in 29 crystals whose d ln m/d ln V was 1 or more, another meta-GGA found no magnetic order in half, and typically differed by a factor of two in the rest."}, "notes": ["The values leave out spin–orbit coupling.", "The remaining notes are on the crystal's structure and ground state.", "Without a U, r²SCAN can turn an insulating oxide or halide with moments into a metal.", "The magnetic orders were compared without spin–orbit coupling, which is strong on Ir, and can change which is lowest.", "r²SCAN can give a metal moments that are too large, or that the real one lacks, and can choose the wrong order."], "caution": "The crystal's structure or ground state is in some doubt; see the notes after the results.", "structure": {"cell": {"a": 5.324, "b": 4.898, "c": 5.753, "beta": 101.96}, "sites": [["Ca", "2a", 0.2466, 0, 0.0677], ["Ir", "2a", 0.2475, 0.5602, 0.5005], ["O", "2a", 0.0219, 0.87, 0.382], ["O", "2a", 0.1437, 0.4235, 0.191], ["O", "2a", 0.3536, 0.7079, 0.8014], ["O", "2a", 0.4805, 0.2564, 0.616]], "relaxed_in": "r²SCAN", "starting_structure": "a calculated one from the Alexandria database"}, "values": {"log_moment_slope_with_log_volume": 0.87, "hydrostatic_bulk_modulus_GPa": 113}, "ground_state": {"method": "r²SCAN", "program": "dft", "energy_above_hull_meV_per_atom": 55, "magnetic_order": "antiferromagnetic"}, "notes_on_the_results": {"notes": ["With 2% less and more volume (steps of 0.02 in ln V), and the shape and atoms relaxed, in the same magnetic order, the pressure changes by +2.33 and −2.18 GPa, which is a bulk modulus of 113 GPa. Each 1% of volume changes a by 0.38%, b by 0.16% and c by 0.53%, and the angles too.", "The integral of the spin density's size, which is 0.39 μB per atom, changes by −2.00% when squeezed and by +1.48% when stretched, so d ln m/d ln V is 0.87.", "The remaining notes are on the crystal's structure and ground state.", "The crystal's relaxation began in space group P2_1/c with 12 atoms in the primitive cell, and didn't keep that symmetry.", "The pattern of the opposed spins is in doubt, since the order that was lowest in rougher runs seems to lack a change of structure by which the ground state gained.", "Spin–orbit coupling takes the ground state's density of states at the Fermi level from 0.14 to 0.09 per eV per atom."]}, "run_times": {"this_property": ["r²SCAN relaxation in a fixed cell, 9 runs (24 atoms, 280 k-points, spin-polarised): from 2.6 min (3 steps) to 4.6 min (5 steps) on 16 vCPUs (AMD EPYC), summing to 32 min."]}}